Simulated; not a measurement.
{"formula": "CrC6O6", "space_group": "Pnma", "property": "relaxed structure and ground state", "method": {"name": "PBEsol", "program": "dft", "in_general": "The crystal is relaxed with density functional theory in a plane-wave PAW code, using PBEsol, a GGA functional, with spin. DFT starts from a learned potential's guess (PET-MAD or PET-OMat) where that lies near the starting structure, and from the starting structure too where the guess goes far. A few collinear magnetic orders are tried wherever a moment survives, and the relaxation keeps the starting symmetry unless such an order lowers it. All this is at 0 K, for perfectly ordered crystals, without zero-point energy, spin–orbit coupling, a Hubbard U or long-range dispersion forces."}, "caution": "Some of these results are doubtful; see the notes after them.", "values": {"volume_Å3_per_atom": 18.34, "density_g_per_cm3": 1.53, "formation_energy_eV_per_atom": -0.743, "band_gap_eV": 3.86, "least_direct_gap_eV": 3.86, "magnetic_order": "none"}, "structure": {"cell": {"a": 12.489, "b": 11.496, "c": 6.642}, "sites": [["Cr", "4c", 0.1292, 0.25, 0.0499], ["C", "4c", 0.0481, 0.25, 0.8117], ["C", "4c", 0.2115, 0.25, 0.2863], ["C", "8d", 0.0395, 0.135, 0.1588], ["C", "8d", 0.2177, 0.1336, 0.9407], ["O", "4c", 0.262, 0.25, 0.4312], ["O", "4c", 0.4991, 0.25, 0.8348], ["O", "8d", 0.0161, 0.5651, 0.7751], ["O", "8d", 0.2288, 0.5621, 0.3737]], "relaxed_in": "PBEsol", "starting_structure": "a calculated one from the Materials Project", "before_relaxation": {"space_group": "Pnma", "cell": {"a": 11.506, "b": 10.864, "c": 6.204}, "sites": [["Cr", "4c", 0.1278, 0.25, 0.0609], ["C", "4c", 0.0393, 0.25, 0.804], ["C", "4c", 0.2177, 0.25, 0.3158], ["C", "8d", 0.0295, 0.1273, 0.1773], ["C", "8d", 0.224, 0.1256, 0.9426], ["O", "4c", 0.2726, 0.25, 0.4712], ["O", "4c", 0.4864, 0.25, 0.8535], ["O", "8d", 0.0311, 0.5528, 0.7538], ["O", "8d", 0.2192, 0.5491, 0.3697]]}}, "notes_on_the_results": {"notes": ["Relaxed CrC₆O₆: space group Pnma, 52 atoms in the primitive cell, 18.34 Å³ per atom, 1.53 g/cm³", "Neighbours: Cr has 6 C at 1.88 Å [CrC₆ octahedron]. C1, C2, C3 and C4 have 1 O at 1.15 Å and 1 Cr at 1.88 Å (O–C–Cr 180°). O1, O2, O3 and O4 have 1 C at 1.15 Å.", "The strongest bonds, judged by their lengths, form separate CrC₆O₆ groups, and the shortest contact between those is O–O at 3.37 Å.", "DFT ends in this structure both from the starting structure and from a learned potential's guess.", "Formation energy: −0.743 eV per atom, from bcc Cr (space group Im-3m), graphite (space group P6_3/mmc) and O₂ molecules.", "Magnetism: no moments. No lower state came from starting with parallel or opposed spins.", "Band gap (PBEsol): 3.86 eV, direct, at Γ."], "on_the_method": {"caveats": ["Its layers, chains or molecules are all but unbound in this functional, so its volume probably depends on where the relaxation stopped."]}}, "run_times": {"this_calculation": ["The learned potential PET-OMat, first guess at the structure, which DFT may not use (52 atoms): 15 s on 4 vCPUs (AMD EPYC).", "PBEsol single point, 8 runs (spin-polarised): from 10 s (52 atoms, 24 k-points, light settings) to 47 s (52 atoms, 16 k-points) on 16 vCPUs, summing to 2.5 min.", "PBEsol single point (52 atoms, 12 k-points, light settings): 12 s on 4 vCPUs (Intel Xeon).", "PBEsol relaxation, 4 runs (52 atoms): from 12 s (54 k-points, 2 steps) to 23 s (12 k-points, 11 steps) on 16 vCPUs (AMD EPYC), summing to 72 s.", "PBEsol single point with band energies (52 atoms, 12 k-points, bands at 39 k-points): 15 s on 16 vCPUs (AMD EPYC).", "PBEsol single point with band energies (52 atoms, 12 k-points, bands at 4 k-points): 26 s on 4 vCPUs (Intel Xeon).", "Together these used 67 vCPU-minutes."]}}